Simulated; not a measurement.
{"material": "amorphous Tm₂O₃ on InP", "family": "amorphous insulators on silicon, germanium and other cubic channels", "design": {"channel": "InP", "host": "Tm", "guest": null, "share": 0.4, "nitrogen": 0}, "what": "band alignment of amorphous Tm₂O₃ and InP(001), as the mean of 10 stacks", "method": "A stack is periodic, with two abrupt interfaces on InP(001), and has no native oxide, interlayer or hydrogen. No fixed charge is added. Both of the channel's faces end in In. The insulator has just enough extra anions to take the electrons of the faces' cut bonds. The insulator was melted and quenched between the faces by the learned potential PET-MAD, with every mass set to 25 u, under restraints that keep the channel whole, its back bonds free of anions, the anions apart and the film unpolarised. Then r²SCAN relaxed it for up to about eight steps at one k-point, with the channel's inner planes held, and lined up the two sides by the potentials at their atoms. The insulator's edges are medians over 4 cells of the glass alone, which PET-MAD quenched and r²SCAN relaxed. They are from PBE0 with 1/ε∞ of exact exchange, in one snapshot of PET-MAD's zero-point and 300 K vibrations. The channel's edges are HSE06's at r²SCAN's lattice, with the valence edge raised as spin–orbit coupling raises r²SCAN's. The code is our DFT code, but for the channel's lattice and spin–orbit shift and the glass's ε∞, which are VASP's. VASP is version 6.6.1, in our patched build r9 for the channel, and its unpatched build for the permittivity. Stacks and cells of the glass are tested by their structures, with limits of our own, and those that fail are left out of the means. A stack fails if no chain of bonds leads through its insulator, if it holds a molecule of N₂, or if it partly crystallised. A cell of the glass fails for either of the last two reasons, and also counts as partly crystallised if neighbouring cations' bond-order vectors q₆ overlap by over 0.5 on average. One with a bond between two anions is also run in r²SCAN on 2×2×2 k-points, and fails unless it has a gap of at least 0.5 eV there. Any that fail several tests are counted under only one. The method's own check against measurements was made without these tests. The optical permittivity is from r²SCAN in VASP.", "check_against_measurements": {"summary": "This method failed its check, against internal photoemission from one group on 12 channels and photoemission from seven groups on silicon. Between channels, a change in the insulator's conduction edge over the channel's valence edge was 0.68 eV off (root mean square), where 0.5 was allowed and predicting no change gives 0.70. A change of insulator was 0.69 eV off for electrons, against 0.64, and 0.87 for holes, against 0.92. Without silica, both were about twice as far off as predicting no change. Against internal photoemission, the conduction edges of insulators other than silica lay 0.5 eV too low on silicon, on average, and 0.5 eV too high on germanium. Barriers for holes were 0.7 eV too high on average, and Al₂O₃'s and HfO₂'s on silicon 0.9 to 2.3 eV too high. Nine of the alloy channels weren't compared, SiGe among them. The channel's gap, which the barrier for electrons subtracts, is unchecked, as are the density, the permittivity and the bonds.", "properties": {}}, "known_limit": "Where our DFT code holds a lanthanide's 4f shell in the core, it uses pslibrary's PAW files with an added f projector. That projector was set by agreement with VASP, so a repeat in VASP isn't wholly independent.", "caveats": ["The potential feels no long-range field, and it sets where the ions near the interface end up, and so the interface's dipole. Melting eight pairs again in r²SCAN moved their mean barriers by up to 0.7 eV, and the standard errors leave that out.", "A stack has a gap if r²SCAN gives it over 0.3 eV at its one k-point. The others are averaged in, and the mean is unsound if they are the majority.", "The learned potential treated Tm as Lu. DFT has Tm with its 4f shell in the core, so the edges leave out any 4f levels.", "By our own rule, a cell is partly crystallised if its cations' strongest Bragg peak is over half a perfect crystal's. Glassy ones have 0.15 to 0.4 of it, and some lie between.", "The hybrid's gaps of these glasses can miss those of real films by about 2 eV either way. Silica's is 9.9 eV against a measured 8.9 (Afanas'ev and Stesmans, 2000)."], "percent_of_stacks_with_a_gap": 100.0, "channel_gap_ev": 1.329, "values": {"electron_barrier_ev": 2.204, "hole_barrier_ev": 1.869, "insulator_gap_ev": 5.403, "density_g_cm3": 8.898, "optical_permittivity": 3.731}, "standard_errors_of_sampling": {"electron_barrier_ev": 0.172, "hole_barrier_ev": 0.108, "insulator_gap_ev": 0.145, "density_g_cm3": 0.068, "optical_permittivity": 0.022}, "standard_deviation_between_stacks_ev": 0.271, "with_the_glass_edges_from": {"r2scan": {"electron_barrier_ev": 1.62, "hole_barrier_ev": 0.871}, "hse06": {"electron_barrier_ev": 1.95, "hole_barrier_ev": 1.532}, "dielectric_dependent_pbe0_at_rest": {"electron_barrier_ev": 2.338, "hole_barrier_ev": 2.039}}, "tests_of_the_structures": {"stacks": {"calculated": 10, "passed": 10}, "cells_of_the_glass": {"calculated": 6, "passed": 4, "partly_crystallised": 2}}, "definitions": "The barrier for holes is the channel's valence edge less the insulator's, and that for electrons is the insulator's conduction edge less the channel's. By our own rule, the glass's valence edge passes over one filled level for every 20 anions, which in oxides usually puts it 0.2 to 0.7 eV under the highest, and with nitrogen can put it further. Its conduction edge passes over up to as many empty levels that are spread over fewer than ten atoms.", "run_times": ["r²SCAN and HSE06 on the channel's crystal in our DFT code (8 atoms): 28 s on 16 vCPUs (AMD EPYC).", "melt, quench and vibrations of the glass with PET-MAD, 6 runs (100 atoms): 1,040 to 2,305 s each on 4 vCPUs (AMD EPYC, Intel Xeon).", "r²SCAN relaxation of the glass in our DFT code, 6 runs (100 atoms): 101 to 878 s each on 16 vCPUs (AMD EPYC, Intel Xeon).", "levels of the glass in our DFT code, once with HSE06 and twice with dielectric-dependent PBE0, 6 runs (100 atoms): 205 to 472 s each on 16 vCPUs (AMD EPYC, Intel Xeon).", "melt and quench of the insulator on the channel with PET-MAD, 10 runs (235 atoms): 949 to 1,345 s each on 16 vCPUs (AMD EPYC, Intel Xeon).", "r²SCAN relaxation of the stack in our DFT code, 10 runs (235 atoms): 316 to 780 s each on 16 vCPUs (AMD EPYC, Intel Xeon)."]}